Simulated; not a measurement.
{"material": "amorphous SiO₂/largely crystalline HfO₂ with an oxide layer of Ac, at 10.9×10¹⁴ cations/cm²", "family": "thinner and thicker dipole layers between amorphous silica and largely crystalline hafnia", "design": {"dopant": "Ac", "codopant": null, "share": 50, "cations": 12}, "added_cations_1e14_per_cm2": {"Ac": 10.88}, "method": "Learned potentials made this structure. NEP89 quenched the two films, and PET-MAD relaxed them, and then, with every mass set to 25 u, melted the middle of the stack at 5000 K, held it at 3200 K for 4.5 ps, cooled it to 1400 K in 9 ps and then to 100 K, and relaxed it. r²SCAN at 500 eV (PAW, Γ point, dipole correction) then relaxed it for up to 12 steps, towards 0.12 eV/Å. Atoms tagged 0 stayed where the potentials put them, and those tagged 2 moved as one body. The undoped stacks' and crystalline oxides' values were calculated beforehand in the DFT code, with the same PAW files. A threshold shift is the vacuum step of a blank, which is the same stack with a layer of HfO₂, less this stack's. The blank's layer has as many cations as this one. What HSE06 adds to the blank is taken from a blank with eight. No cell was tested for whether bonds still join the silica to the hafnia.", "check_against_measurements": "At this dose the method failed its check. With La, Al and Y, mean shifts from the blank were 0.37 V off, where predicting no shift gives 0.29, though the three came out in the measured order. From the stack with no layer, which wasn't the check's zero, they were 0.20 V off. The measured values were interpolated or scaled from other doses, and the other elements and quantities are unchecked at this one. No measured shift was compared for Ac.", "limits": "There is no silicon channel, gate metal or fixed charge, and the layer was put at the interface by hand. The potentials have no explicit long-range electrostatics. PET-MAD's energies favour large dipoles more than r²SCAN's do, so it probably exaggerates differences between layers. The slab's free faces can set its gap. The melt's height is fixed by an assumed volume for each oxide, which the added thickness mostly repeats.", "note": "This is one small glass. Its step scatters from glass to glass by 0.6 to 1.2 V, depending on the layer, so only the mean of many is a prediction. A state's shares are as the DFT code divides it among the atoms, and another division would give other shares.", "zero_of_the_shifts": "The blank only adds HfO₂ to HfO₂, which should shift nothing, yet its vacuum step lies 0.41 ± 0.05 V from that of the stack with no layer, for an unknown cause. So the zero of these shifts is unsure by about that much, and those from the blank were mostly more negative than the measured ones.", "threshold_shift_of_all_cells_V": {"mean": -0.761, "standard_error": 0.081, "cells": 127, "mean_from_the_stack_with_no_layer": -0.349}, "r2SCAN": {"vacuum_step_hafnia_less_silica_eV": -1.032, "slab_gap_eV": 3.793, "highest_filled_state_shares": {"O": 0.89, "Si": 0.0, "Hf": 0.0, "Ac": 0.11}, "lowest_empty_state_shares": {"O": 0.61, "Si": 0.32, "Hf": 0.01, "Ac": 0.06}, "threshold_shift_V": -0.053, "largest_force_left_eV_per_angstrom": 0.229, "dopants": {"Ac": {"effective_coordination_number": 5.49, "oxygen_bond_angstrom": 2.523, "share_of_its_oxygens_on_Si": 0.46, "share_of_its_oxygens_on_Hf": 0.49}}, "Si_O_Si_bridges": 40, "oxygens_on_one_Si": 16, "O_O_bonds": 0}, "structure_from_the_learned_potentials": {"cell_angstrom": [10.5, 10.5, 32.0], "elements": "O O O Si O O Si O O Si Si Si O O Si Si O Si O Si O Si Si Si O O Si O Si O O O Si Si O O Si O O Si O O Si O O O O O O O O O O Si O Si Si O O Si O O O O O O O O Si O O O O O O O Hf Hf Hf Hf Hf Hf O Hf O Hf O O O O Hf O Hf O O O Hf O O Hf O O O O O O Hf Hf O O O O Hf Hf O O O O O O O O O O Hf O O O O O Hf Hf Hf Hf O Hf O Hf O O O O O Hf O Ac O O Ac Ac Ac Ac Ac O O O O O Ac O Ac O Ac Ac O O O O O Ac O O O Ac", "tags": "100100001000001110111101111100100010100001000010111100110001100001110101211222212111111212221122221122111111212121212111212221212211222212121221111111111111111111111111111111", "positions_angstrom": [[0.835, 8.292, 12.203], [1.394, 6.51, 7.632], [8.62, 4.161, 5.375], [0.623, 7.004, 11.285], [8.257, 10.079, 8.914], [5.277, 7.773, 5.846], [3.845, 8.242, 6.414], [9.301, 0.424, 6.813], [5.275, 8.122, 10.463], [4.896, 7.31, 9.125], [1.675, 0.043, 9.0], [8.517, 4.153, 8.503], [9.757, 8.275, 7.546], [2.667, 0.768, 7.963], [8.043, 9.466, 10.388], [9.343, 2.001, 15.709], [5.28, 2.449, 12.544], [6.628, 7.547, 6.7], [4.168, 5.934, 9.639], [1.365, 8.908, 13.635], [3.999, 2.111, 10.117], [8.524, 5.301, 11.509], [4.367, 3.67, 6.417], [6.14, 7.363, 11.702], [8.337, 10.374, 11.606], [2.678, 1.954, 12.405], [1.457, 0.936, 11.953], [9.884, 6.176, 11.97], [2.022, 5.938, 6.249], [6.277, 7.185, 8.267], [7.673, 8.0, 10.793], [3.202, 4.806, 6.283], [3.911, 0.792, 6.953], [8.727, 9.536, 7.464], [6.496, 2.496, 9.797], [3.847, 7.892, 8.018], [6.744, 8.297, 16.907], [3.892, 2.138, 5.994], [4.679, 3.568, 8.007], [0.535, 7.675, 8.352], [0.061, 2.708, 6.543], [2.103, 5.462, 14.471], [7.195, 4.681, 6.045], [7.486, 8.92, 6.632], [1.434, 8.998, 8.596], [0.747, 5.16, 5.532], [5.326, 8.864, 17.36], [3.81, 9.864, 6.172], [0.035, 7.252, 9.822], [6.191, 8.139, 13.106], [8.088, 1.81, 14.695], [8.81, 4.039, 12.45], [7.202, 4.192, 7.583], [10.064, 4.243, 6.194], [7.117, 5.985, 11.949], [3.579, 5.688, 11.12], [5.148, 2.332, 8.935], [7.341, 6.294, 5.984], [0.371, 0.977, 8.799], [3.978, 2.618, 11.653], [1.927, 0.112, 10.619], [2.702, 7.331, 5.66], [9.688, 4.899, 7.646], [8.979, 2.593, 8.619], [5.714, 4.137, 5.567], [2.018, 6.193, 11.256], [3.409, 4.172, 11.611], [8.463, 4.883, 9.951], [9.943, 1.676, 7.668], [4.639, 6.41, 12.113], [5.21, 1.019, 7.948], [0.235, 8.573, 14.732], [9.894, 0.9, 26.625], [2.886, 9.796, 22.939], [9.856, 9.4, 22.89], [1.145, 3.293, 24.61], [2.898, 4.71, 25.091], [1.145, 2.047, 26.197], [8.151, 7.292, 26.2], [9.033, 9.801, 17.746], [6.397, 4.711, 25.09], [7.986, 3.314, 22.246], [3.49, 6.617, 16.867], [7.885, 8.414, 22.509], [8.258, 6.891, 21.246], [9.805, 0.115, 21.123], [2.857, 9.43, 18.33], [8.156, 8.541, 24.618], [9.865, 3.93, 22.754], [1.147, 5.82, 24.81], [9.898, 9.956, 25.103], [1.148, 8.542, 24.617], [1.274, 3.172, 22.464], [6.422, 4.578, 22.877], [9.901, 8.588, 26.58], [2.896, 8.59, 26.573], [8.146, 2.045, 26.195], [2.895, 3.343, 26.566], [6.068, 7.329, 22.388], [6.407, 5.876, 20.993], [9.896, 3.341, 26.571], [4.646, 0.572, 24.807], [3.266, 7.466, 22.025], [6.451, 9.798, 23.033], [1.422, 4.146, 20.67], [4.518, 4.646, 20.922], [4.703, 8.837, 22.505], [2.663, 5.729, 21.167], [4.648, 5.824, 24.802], [10.46, 8.421, 17.71], [6.394, 3.342, 26.561], [1.88, 2.01, 18.441], [2.894, 9.958, 25.1], [3.925, 7.709, 18.423], [2.901, 6.148, 26.619], [6.18, 2.08, 21.998], [8.148, 0.568, 24.811], [7.868, 7.896, 18.025], [8.016, 9.629, 20.898], [7.361, 0.42, 18.541], [2.896, 0.902, 26.622], [7.715, 4.359, 20.535], [1.144, 0.57, 24.812], [4.644, 3.298, 24.607], [6.396, 9.959, 25.099], [2.413, 6.575, 19.377], [6.398, 6.148, 26.618], [3.114, 2.129, 22.113], [8.152, 3.293, 24.609], [8.149, 5.821, 24.807], [6.504, 0.72, 20.381], [4.65, 3.294, 22.482], [4.645, 2.048, 26.191], [4.649, 7.294, 26.197], [9.897, 6.146, 26.623], [9.898, 4.708, 25.095], [8.487, 1.738, 21.013], [1.148, 7.293, 26.202], [5.018, 1.751, 19.421], [6.399, 8.59, 26.571], [0.867, 6.599, 21.854], [4.647, 8.546, 24.615], [6.394, 0.901, 26.62], [1.382, 8.373, 22.556], [5.918, 3.749, 17.052], [8.407, 8.052, 14.127], [7.589, 9.47, 16.08], [0.639, 1.578, 21.432], [10.236, 2.921, 19.119], [0.901, 6.567, 16.238], [4.294, 6.696, 14.582], [7.535, 2.122, 11.922], [10.183, 7.014, 19.723], [10.063, 0.331, 19.147], [6.568, 7.067, 15.836], [0.911, 9.25, 20.835], [4.996, 9.854, 20.776], [2.836, 4.563, 22.975], [2.796, 0.473, 20.288], [2.762, 8.442, 14.268], [3.953, 3.549, 18.266], [10.069, 5.26, 18.132], [7.855, 5.187, 16.992], [0.777, 3.876, 13.214], [0.166, 1.861, 11.905], [5.436, 6.703, 19.444], [0.21, 2.7, 15.19], [9.843, 0.561, 16.37], [8.743, 2.835, 17.012], [2.032, 0.43, 16.592], [9.224, 6.135, 15.263], [1.417, 10.492, 13.303], [3.909, 1.737, 16.561], [6.267, 1.409, 16.554]]}, "structure_after_r2SCAN": {"cell_angstrom": [10.5, 10.5, 32.0], "elements": "O O O Si O O Si O O Si Si Si O O Si Si O Si O Si O Si Si Si O O Si O Si O O O Si Si O O Si O O Si O O Si O O O O O O O O O O Si O Si Si O O Si O O O O O O O O Si O O O O O O O Hf Hf Hf Hf Hf Hf O Hf O Hf O O O O Hf O Hf O O O Hf O O Hf O O O O O O Hf Hf O O O O Hf Hf O O O O O O O O O O Hf O O O O O Hf Hf Hf Hf O Hf O Hf O O O O O Hf O Ac O O Ac Ac Ac Ac Ac O O O O O Ac O Ac O Ac Ac O O O O O Ac O O O Ac", "tags": "100100001000001110111101111100100010100001000010111100110001100001110101211222212111111212221122221122111111212121212111212221212211222212121221111111111111111111111111111111", "positions_angstrom": [[1.147, 8.184, 12.106], [1.394, 6.51, 7.632], [8.62, 4.161, 5.375], [0.697, 6.921, 11.254], [8.257, 10.079, 8.914], [5.277, 7.773, 5.846], [3.845, 8.242, 6.414], [9.301, 0.424, 6.813], [5.19, 8.175, 10.429], [4.896, 7.31, 9.125], [1.675, 0.043, 9.0], [8.517, 4.153, 8.503], [9.757, 8.275, 7.546], [2.667, 0.768, 7.963], [8.168, 9.403, 10.376], [9.252, 1.931, 15.442], [5.365, 2.177, 12.509], [6.628, 7.547, 6.7], [4.216, 5.909, 9.634], [1.301, 9.0, 13.525], [4.008, 2.076, 10.101], [8.469, 5.359, 11.5], [4.367, 3.67, 6.417], [6.033, 7.431, 11.675], [8.634, 10.226, 11.596], [2.69, 1.929, 12.39], [1.403, 1.049, 11.855], [9.86, 6.242, 11.924], [2.022, 5.938, 6.249], [6.277, 7.185, 8.267], [7.591, 8.002, 10.691], [3.202, 4.806, 6.283], [3.911, 0.792, 6.953], [8.727, 9.536, 7.464], [6.509, 2.545, 9.736], [3.847, 7.892, 8.018], [6.498, 8.301, 16.622], [3.892, 2.138, 5.994], [4.679, 3.568, 8.007], [0.535, 7.675, 8.352], [0.061, 2.708, 6.543], [2.013, 5.683, 14.311], [7.195, 4.681, 6.045], [7.486, 8.92, 6.632], [1.434, 8.998, 8.596], [0.747, 5.16, 5.532], [4.935, 8.642, 16.805], [3.81, 9.864, 6.172], [0.066, 7.232, 9.812], [6.083, 8.328, 12.986], [8.084, 1.735, 14.333], [8.727, 4.109, 12.445], [7.202, 4.192, 7.583], [10.064, 4.243, 6.194], [7.076, 6.087, 11.942], [3.616, 5.604, 11.113], [5.148, 2.332, 8.935], [7.341, 6.294, 5.984], [0.371, 0.977, 8.799], [4.056, 2.506, 11.674], [1.927, 0.137, 10.592], [2.702, 7.331, 5.66], [9.688, 4.899, 7.646], [8.979, 2.593, 8.619], [5.714, 4.137, 5.567], [1.984, 5.933, 11.146], [3.662, 4.114, 11.655], [8.44, 4.914, 9.934], [9.943, 1.676, 7.668], [4.568, 6.479, 12.099], [5.21, 1.019, 7.948], [0.123, 8.586, 14.529], [9.466, 1.022, 26.385], [2.477, 9.933, 22.724], [9.437, 9.574, 22.677], [0.717, 3.415, 24.369], [2.469, 4.832, 24.85], [0.717, 2.17, 25.956], [7.722, 7.414, 25.96], [8.683, 9.882, 17.533], [5.969, 4.834, 24.849], [7.573, 3.452, 21.962], [3.288, 6.394, 16.813], [7.462, 8.59, 22.269], [7.844, 7.021, 21.11], [9.396, 0.252, 20.871], [2.594, 9.474, 18.048], [7.728, 8.664, 24.377], [9.439, 4.061, 22.582], [0.718, 5.943, 24.569], [9.47, 10.079, 24.863], [0.72, 8.664, 24.376], [0.859, 3.318, 22.207], [6.004, 4.715, 22.665], [9.473, 8.711, 26.339], [2.468, 8.713, 26.333], [7.718, 2.168, 25.955], [2.466, 3.465, 26.325], [5.65, 7.495, 22.201], [6.008, 6.022, 20.839], [9.467, 3.464, 26.33], [4.217, 0.694, 24.566], [2.859, 7.627, 21.762], [6.022, 9.957, 22.814], [0.982, 4.324, 20.467], [4.119, 4.808, 20.709], [4.287, 9.002, 22.233], [2.274, 5.875, 20.915], [4.22, 5.947, 24.562], [10.083, 8.49, 17.544], [5.966, 3.464, 26.32], [1.606, 2.144, 18.15], [2.466, 10.081, 24.859], [3.622, 7.754, 18.213], [2.473, 6.27, 26.378], [5.783, 2.235, 21.766], [7.72, 0.691, 24.57], [7.482, 8.007, 17.874], [7.62, 9.76, 20.647], [6.936, 0.537, 18.22], [2.468, 1.024, 26.381], [7.33, 4.533, 20.32], [0.716, 0.692, 24.572], [4.215, 3.42, 24.366], [5.968, 10.082, 24.858], [2.026, 6.713, 19.137], [5.97, 6.27, 26.377], [2.687, 2.268, 21.889], [7.724, 3.415, 24.368], [7.721, 5.944, 24.566], [6.096, 0.897, 20.047], [4.232, 3.411, 22.213], [4.216, 2.17, 25.95], [4.221, 7.417, 25.956], [9.469, 6.269, 26.382], [9.47, 4.83, 24.854], [8.068, 1.879, 20.744], [0.72, 7.416, 25.961], [4.61, 1.931, 19.228], [5.971, 8.712, 26.33], [0.486, 6.742, 21.654], [4.219, 8.669, 24.374], [5.966, 1.024, 26.379], [0.979, 8.524, 22.297], [5.723, 3.772, 16.682], [8.334, 8.05, 13.924], [7.307, 9.522, 15.846], [0.211, 1.732, 21.188], [9.952, 3.0, 18.834], [0.726, 6.69, 16.176], [4.151, 6.985, 14.571], [7.718, 2.041, 11.803], [9.733, 7.067, 19.536], [9.662, 0.466, 18.919], [6.537, 7.05, 15.554], [0.475, 9.368, 20.596], [4.623, 10.003, 20.517], [2.426, 4.709, 22.751], [2.412, 0.613, 19.958], [2.66, 8.849, 14.37], [3.649, 3.67, 17.793], [9.823, 5.312, 17.894], [7.7, 5.146, 16.633], [0.715, 4.008, 13.213], [0.188, 2.057, 11.685], [5.066, 6.927, 19.344], [0.196, 2.551, 15.026], [9.639, 0.481, 16.124], [8.568, 2.803, 16.655], [1.796, 0.469, 16.193], [9.214, 6.058, 14.976], [1.128, 10.557, 13.129], [3.67, 1.841, 16.164], [6.018, 1.482, 16.025]]}, "run_times": ["melt and quench of 2 cells with the learned potential PET-MAD, 64 runs (174 atoms): 2,699 to 5,147 s each on 4 vCPUs (AMD EPYC, Intel Xeon).", "r²SCAN relaxation, 128 runs (174 atoms): 419 to 4,135 s each on 16 vCPUs (AMD EPYC, Intel Xeon).", "a step, with no result as it stopped with an error, 8 runs: 7 to 9 s each on 16 vCPUs (AMD EPYC, Intel Xeon)."]}